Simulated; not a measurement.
{"formula": "ReN2", "space_group": "P2_1/c", "property": "optical response and colour of a metal", "method": {"name": "r²SCAN", "program": "dft", "known_error": "In our tests on 21 metals, its reflectance near 633 nm missed the measured one by 4 percentage points in the median, but by 19 to 28 in copper, TiN and AuAl₂, and in an earlier test by 38 in VN."}, "notes": ["The spectrum is that of independent particles, without local fields or spin–orbit coupling. The free electrons' damping isn't calculated, but taken as 0.1 eV. The transitions between bands are smeared by 0.1 eV, and their lifetimes, which would smooth peaks and dips, are left out.", "A reflectance is a flat surface's at normal incidence, and the colour is that of its mirror reflection in daylight. They and ε are means over polarisations. The film is free-standing and has that mean ε, and the sunlight is AM1.5G. The sphere is far smaller than the wavelength, and a value for a range is a mean over photon energy."], "caution": "The crystal's structure or ground state is in some doubt; see the notes after the results.", "structure": {"cell": {"a": 3.622, "b": 6.421, "c": 4.962, "beta": 111.47}, "sites": [["Re", "4e", 0.1459, 0.1602, 0.3006], ["N", "4e", 0.2446, 0.6403, 0.9833], ["N", "4e", 0.3106, 0.0374, 0.9701]], "relaxed_in": "r²SCAN", "starting_structure": "a calculated one from the Open Quantum Materials Database"}, "values": {"unscreened_plasma_energy_of_free_electrons_eV": null, "polarisation_of_plasmon_and_onset": "none, as they are those of the mean ε", "lowest_plasmon_eV": null, "interband_onset_eV": 0.65, "reflectance_percent": {"450 nm": 49, "550 nm": 47, "633 nm": 46, "650 nm": 45}, "permittivity_at_633_nm": {"ε1": 25, "ε2": 11}, "interband_ε2": {"0.5 eV": 0.36, "0.75 eV": 1.6, "1 eV": 4.9, "1.25 eV": 6.1, "1.5 eV": 7.9, "2 eV": 12, "3 eV": 16, "5 eV": 14}, "colour_CIELAB": {"L*": 74, "a*": -2, "b*": -1, "C*": 2}, "sunlight_absorbed_by_an_opaque_piece_percent": 55, "daylight_through_a_10_nm_film_percent": 21, "width_of_hyperbolic_range_eV": 0.0, "absorption_of_a_small_sphere_in_water_um2_per_um3": {"400 to 700 nm": 5.9, "700 to 1350 nm": 1.5}, "mean_interband_ε2_from_800_to_2500_nm": 4.3}, "ground_state": {"method": "r²SCAN", "program": "dft", "energy_above_hull_meV_per_atom": 89, "magnetic_order": "none"}, "notes_on_the_results": {"notes": ["In this method it is a semimetal, whose few free carriers depend on how the Fermi level is smeared. Their plasma energy comes out about 0.6 eV (0.6 along b, 0.6 at 39° from a and 0.5 at 18° from c), which is too rough to count as a value, and the plasmon gets none either.", "Up to 8 eV, the mean ε₂ of the transitions between bands has a local peak of 24 at 2.6 eV. It first reaches 1 at 0.65 eV.", "At 633 nm, by axis, ε is 17 + 8.4i along b, 20 + 6.9i at 44° from a and 37 + 19i at 23° from c. Depending on the polarisation, the reflectance runs from 41 to 54%, a contrast of 14 points by the unrounded values.", "The absorption of a small sphere of it in water has no strong, clear peak between 0.5 and 5 eV, but rises to 30 μm² per μm³ by 5 eV. The sphere's plasmon needs ε₁ near −3.5 and a small ε₂.", "From 6.55 eV to 7.67 eV, ε₁ is negative for one polarisation and positive for another, and that is the widest of several such stretches. But to count as hyperbolic it has to be larger in size than ε₂ in both, and no such range is 0.05 eV wide. Within that stretch it comes nearest at 7.40 eV, where ε is −3.0 + 10i at 32° from a and 1.1 + 8.3i at 10° from c.", "The remaining notes are on the crystal's structure and ground state.", "The ground state's bands, in r²SCAN, touch or overlap only slightly, and that functional can close a real gap."]}, "run_times": {"this_property": ["r²SCAN single point with independent-particle optics (12 atoms, 540 k-points, 270-point k-mesh for the optics, 110 bands, k·p interpolation between the k-points): 24 s on 16 vCPUs (AMD EPYC)."]}}